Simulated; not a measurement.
{"formula": "BaIr6In12", "space_group": "R-3m", "property": "Bader charges", "method": {"name": "r²SCAN, with Bader's analysis of the density", "program": "our DFT code", "known_error": "In our tests on over 100 crystals, our DFT code's and VASP's mean charges of an element differed by 0.01 e in the median, and by about 0.3 e at most, in perchlorates, where our DFT code's match a calculation with all the electrons."}, "notes": ["Sites are numbered by element in the order of the structure's list, and are given only where an element's atoms differ by 0.05 e or more.", "A Bader charge is not an oxidation state: in a salt it's usually smaller, and in an alloy it also counts how the atoms share the space.", "Our own script averages the atoms' charges, and gives any maximum of the density on a bond between two like atoms of a non-metal or metalloid to those atoms.", "Electrons between the atoms, as in an electride, count as an atom's unless the density has a maximum there.", "The values leave out spin–orbit coupling."], "structure": {"cell": {"a": 12.472, "c": 9.297}, "sites": [["Ba", "3a", 0, 0, 0], ["Ir", "18h", 0.1389, 0.8611, 0.5969], ["In", "18g", 0.3782, 0, 0.5], ["In", "18h", 0.0895, 0.9105, 0.3311]], "relaxed_in": "r²SCAN", "starting_structure": "a calculated one from the Alexandria database"}, "values": {"mean_charges_e": {"Ba": 1.33, "Ir": -1.25, "In": 0.52}, "charges_of_unlike_sites_e": {"In1": 0.59, "In2": 0.44}, "mean_basin_volumes_Å3": {"Ba": 30.6, "Ir": 24.9, "In": 19.8}}, "ground_state": {"method": "r²SCAN", "program": "our DFT code", "energy_above_hull_meV_per_atom": 35, "magnetic_order": "none"}, "run_times": {"this_property": ["Our DFT code, r²SCAN single point with Bader charges (19 atoms, 208 k-points): 32 s on 16 vCPUs (Intel Xeon)."]}}